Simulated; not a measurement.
{"formula": "V7(PO4)6", "space_group": "P-1", "property": "relaxed structure and formation energy", "method": {"name": "r²SCAN+U (U = 1 eV on V)", "program": "dft", "known_error": "On oxides and halides with a U in our tests, it missed measured formation enthalpies by 0.03 eV per atom and volumes by 1% on average. Its competing phases and elements may have used any of our builds. Put on one zero, their energies agreed within 0.13 meV per atom in nine of ten, but about one magnetic run in fifty ended in another state."}, "notes": ["A learned potential took the relaxation's first steps, and DFT finished it. No distortion of lower symmetry was looked for, except any that an order of spins or orbitals brings, so the crystal may be unstable against one.", "The hull is built from a list of measured and predicted phases of these elements, in the same method. Most of those were relaxed by a learned potential and then loosely by DFT, which in a few left the potential's cell as it was.", "The energies of the metals with a U, and of O₂, F₂ and Cl₂, each have a shift that is fitted to measured formation enthalpies.", "A label such as V1 counts that element's sites, in the structure's order.", "The formation energy is relative to V's fitted energy, black P (measured enthalpies usually start from red P or else from white P, which lies higher) and O₂'s fitted energy.", "Our list of phases has no other structure of this formula, so none was compared.", "The relaxed crystal is itself among the listed phases, one from the Materials Project.", "Its gap is called direct or indirect in the zone of the magnetic cell, which is twice as large as the crystal's primitive cell and folds its bands.", "In our tests on oxides, the gap in r²SCAN with a U missed measured ones by 0.5 eV on average, and was about as often too wide as too narrow.", "r²SCAN+U can choose the wrong magnetic order, or give one to a crystal that really has none."], "caution": "Some of these results are doubtful; see the notes after them.", "values": {"formation_energy_eV_per_atom": -2.525, "energy_above_hull_meV_per_atom": 11, "band_gap_eV": 0.29, "gap_is_direct": true, "least_direct_gap_eV": 0.29, "density_g_per_cm3": 3.72, "volume_Å3_per_atom": 11.18, "magnetic_order": "antiferromagnetic", "kind_of_order_is_decided_in_this_method": true, "net_moment_μB_per_formula_unit": 0.0, "dimensions_of_bonding": 3, "is_polar": false, "nearest_neighbours_Å": {"P–O": 1.49, "V–O": 1.9}, "neighbours": {"V1": "6 O (2 at 2.10, 2 at 2.21 and 2 at 2.22 Å) [VO₆ octahedron, angles 80 to 100°]", "V2 and V4": "6 O at 1.90 to 2.10 Å [VO₆ octahedron, uneven bonds, angles 76 to 106°]", "V3": "5 O at 2.06 to 2.15 Å", "P1, P2 and P3": "4 O at 1.49 to 1.56 Å", "O1, O2, O4, O6, O8, O9, O10 and O11": "1 P at 1.54 to 1.56 Å and 2 V at 2.03 to 2.22 Å", "O3, O5, O7 and O12": "1 P at 1.49 to 1.52 Å and 1 V at 1.90 to 2.10 Å (P–O–V 145 to 155°)"}, "shortest_distances_of_other_pairs_Å": {"V–V": 3.04}, "lowest_mixture_of_other_formulas": [{"formula": "VPO4", "space_group": "Cmcm", "share_of_atoms": 0.703, "formation_energy_eV_per_atom": -2.574, "structure_is_from": "the Materials Project"}, {"formula": "V2O(PO4)", "space_group": "I4_1/amd", "share_of_atoms": 0.288, "formation_energy_eV_per_atom": -2.524, "structure_is_from": "the Materials Project"}, {"formula": "P", "share_of_atoms": 0.009}], "energy_above_that_mixture_meV_per_atom": 11}, "structure": {"cell": {"a": 6.398, "b": 8.084, "c": 9.267, "alpha": 106, "beta": 108.43, "gamma": 101.95}, "sites": [["V", "1a", 0, 0, 0], ["V", "2i", 0.0454, 0.7127, 0.5205], ["V", "2i", 0.2746, 0.8107, 0.2829], ["V", "2i", 0.3908, 0.4646, 0.1172], ["P", "2i", 0.0956, 0.593, 0.8367], ["P", "2i", 0.2254, 0.142, 0.7686], ["P", "2i", 0.3982, 0.2418, 0.3725], ["O", "2i", 0.0149, 0.1781, 0.6586], ["O", "2i", 0.0684, 0.5464, 0.6556], ["O", "2i", 0.1309, 0.7868, 0.929], ["O", "2i", 0.1231, 0.5327, 0.1644], ["O", "2i", 0.2088, 0.945, 0.7051], ["O", "2i", 0.2262, 0.1985, 0.9437], ["O", "2i", 0.2471, 0.2862, 0.4659], ["O", "2i", 0.2737, 0.05, 0.2389], ["O", "2i", 0.3057, 0.5335, 0.9167], ["O", "2i", 0.3664, 0.7514, 0.5027], ["O", "2i", 0.4534, 0.2615, 0.773], ["O", "2i", 0.4506, 0.3739, 0.2893]], "relaxed_in": "r²SCAN+U (U = 1 eV on V)", "before_relaxation": {"source": "a calculated one from the Materials Project", "space_group": "P-1", "cell": {"a": 6.369, "b": 8.055, "c": 9.217, "alpha": 105.32, "beta": 108.56, "gamma": 101.68}, "sites": [["V", "1a", 0, 0, 0], ["V", "2i", 0.0429, 0.7132, 0.5167], ["V", "2i", 0.2787, 0.811, 0.2787], ["V", "2i", 0.3972, 0.461, 0.1129], ["P", "2i", 0.0837, 0.5911, 0.8341], ["P", "2i", 0.2243, 0.1352, 0.7708], ["P", "2i", 0.3995, 0.239, 0.3758], ["O", "2i", 0.0128, 0.1788, 0.666], ["O", "2i", 0.054, 0.5471, 0.6534], ["O", "2i", 0.1123, 0.7826, 0.9272], ["O", "2i", 0.132, 0.5371, 0.1644], ["O", "2i", 0.2043, 0.9387, 0.7038], ["O", "2i", 0.2271, 0.1845, 0.9464], ["O", "2i", 0.2471, 0.2748, 0.47], ["O", "2i", 0.2742, 0.0486, 0.2377], ["O", "2i", 0.2974, 0.5358, 0.9129], ["O", "2i", 0.3685, 0.7648, 0.4999], ["O", "2i", 0.4503, 0.2531, 0.7747], ["O", "2i", 0.456, 0.3776, 0.301]]}}, "notes_on_the_results": {"notes": ["Through its 5 to 6 O, each V shares edges with 0 to 2 V, and corners with 0 to 4 V (V–O–V 112 to 118°) and 5 to 6 P. Through their 4 O, P1 and P2 each share corners with 7 V. Through its 4 O, P3 shares corners with 6 V.", "Occupations of the d shells' natural orbitals, out of 1 for each spin, with U = 1 eV on V: V1, majority 0.99 × 2, 0.92, 0.13, 0.12 and minority 0.11, 0.10, 0.03 × 2, 0.02; V2, majority 0.99 × 2, 0.24, 0.19, 0.17 and minority 0.20, 0.17, 0.10, 0.06 × 2; V3, majority 0.99, 0.98, 0.93, 0.15, 0.10 and minority 0.13, 0.08, 0.05, 0.04, 0.03; V4, majority 0.99 × 2, 0.24, 0.21, 0.19 and minority 0.20, 0.17, 0.10, 0.07, 0.06.", "The electrons with a U may settle in several states, and this is the lowest that a search found in this cell."]}, "run_times": {"relaxation_and_ground_state": ["The learned potential PET-OMat, first guess at the structure, which DFT may not use (37 atoms): 13 s on 4 vCPUs (AMD EPYC).", "r²SCAN+U single point, 61 runs: from 16 s (37 atoms, 60 k-points, spin-polarised, light settings) to 2.0 min (74 atoms, 48 k-points, spin-polarised) on 16 vCPUs (AMD EPYC), summing to 41 min.", "r²SCAN+U search for the lowest filling of the orbitals (37 atoms, 8 k-points, spin-polarised, light settings): 7.9 min on 4 vCPUs (AMD EPYC).", "r²SCAN+U search for the lowest filling of the orbitals (74 atoms, 4 k-points, spin-polarised, light settings): 46 s on 16 vCPUs (AMD EPYC).", "r²SCAN+U relaxation, 4 runs (spin-polarised): from 65 s to 2.8 min (both of those: 37 atoms, 60 k-points, 7 steps) on 16 vCPUs (AMD EPYC), summing to 7.8 min.", "r²SCAN+U single point with band energies, 2 runs (74 atoms, 48 k-points, spin-polarised): 3.1 min (bands at 59 k-points) and 4.6 min (bands at 130 k-points) on 16 vCPUs (AMD EPYC).", "Together these used 16 vCPU-hours."]}}